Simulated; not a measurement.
{"material": "amorphous Hf₆₅Si₂₂Y₁₃ oxide", "family": "amorphous high-κ oxides", "design": {"base": "Hf", "second": "Si", "second_percent": 22, "third": "Y", "third_percent": 13, "fourth": null, "fourth_percent": 0, "nitrogen": 0}, "nominal_atomic_percent": {"Hf": 22.15, "O": 65.93, "Si": 7.5, "Y": 4.43}, "method": "One cell of this glass, which learned potentials quenched from the melt and DFT then relaxed. One cell's values scatter about the glass's. Springs kept the hot anions from pairing. So fast a quench leaves more disorder than a real glass has, and the composition may really crystallise or unmix. VASP then calculated the cells in r²SCAN+rVV10 at one k-point, without spin. A cell counts as relaxed if no force is over 0.15 eV/Å. A learned potential proposes how the ions follow a strain or a field, and directions in which it slides are pinned. That can leave one cell's modulus a fifth too high. The moduli are Voigt's averages, an upper bound. Neighbours are counted within 1.32 times the cation's usual distance to its three nearest anions, and their means are over the cations. The mean bond length averages each kind of bond's median. The formation energy is from the elements' crystals and molecules, whose runs had their own cutoff and k-meshes, with no correction. The electrons' responses are plain r²SCAN's. The spectrum is of independent electrons on a finer mesh, with the empty bands raised by HSE06's shift. Tauc's line is fitted where α is 30,000 to 200,000 per cm, and no gap is given where it ends well below the cells' lowest transitions. The index is at 633 nm, from ε∞ in a finite field, with that spectrum's dispersion.", "check_against_measurements": {"summary": "Against measurements on dense films and bulk glasses of oxides and oxynitrides, this method's mean error, and its root-mean-square error in a change, were: density 1% low and 5% (45 cases); Young's modulus 18% low and 21% (29 cases); index 1% high and 3% (34 cases); dielectric constant κ 3% low and 37% (76 cases); Tauc gap 13% low and 23% (31 cases, and 1 with no value). Over amorphous materials of all sorts, they were 1% high and 2% for 50 bond lengths, and 1% high and 13% for 53 coordination numbers. No formation energy or thermal conductivity was compared.", "properties": {"density": {"bar": "met", "least_change_taken_as_resolved": "12%"}, "Young's modulus": {"bar": "missed, with an error in a change of 21% (23% among films), against a bar of 11% and 64% for predicting no change", "least_change_taken_as_resolved": "26%"}, "refractive index": {"bar": "missed, with an error in a change of 4.1% among films, against a bar of 3.5% and 19% for predicting no change", "least_change_taken_as_resolved": "7%"}, "dielectric constant κ": {"bar": "missed, with an error in a change of 37% (45% among films), against a bar of 15% and 90% for predicting no change", "least_change_taken_as_resolved": "57%"}, "Tauc gap": {"bar": "missed, with an error in a change of 23%, against a bar of 9% and 39% for predicting no change", "least_change_taken_as_resolved": "26%"}, "mean bond length": {"bar": "missed, with an error in a change of 2.7% among films, against a bar of 2% and 22% for predicting no change", "least_change_taken_as_resolved": "4%"}, "mean coordination number": {"bar": "missed, with an error in a change of 13% (15% among films), against a bar of 10% and 69% for predicting no change", "least_change_taken_as_resolved": "17%"}}}, "atoms_in_the_cell": {"Hf": 22, "O": 64, "Si": 7, "Y": 4}, "density_g_per_cm3": 7.374, "youngs_modulus_gpa": 129.119, "mean_coordination": 5.848, "mean_bond_length_angstrom": 2.065, "formation_energy_ev_per_atom": -3.538, "static_dielectric_constant": 14.683, "refractive_index": 1.954, "tauc_gap_ev": 5.365, "bulk_modulus_gpa": 104.026, "shear_modulus_gpa": 49.925, "electronic_dielectric_constant": 3.72, "hse06_gap_between_levels_at_gamma_ev": 5.24, "failures": [], "structure_from_the_learned_potential": {"cubic_cell_side_angstrom": 10.758, "positions_angstrom": {"Hf": [[4.947, 9.982, 1.937], [7.851, 2.625, 10.461], [2.447, 1.314, 10.467], [7.842, 5.557, 0.803], [5.658, 7.994, 8.44], [5.728, 3.209, 7.889], [10.104, 0.206, 9.842], [4.683, 6.651, 2.547], [8.056, 9.667, 1.312], [2.38, 10.709, 4.434], [10.381, 0.392, 6.255], [4.052, 3.312, 4.806], [8.466, 5.736, 7.897], [2.44, 2.075, 7.1], [7.984, 7.095, 3.582], [4.587, 3.514, 1.611], [7.936, 9.621, 6.652], [0.468, 8.709, 2.661], [10.447, 7.525, 9.828], [10.336, 1.211, 2.356], [10.437, 7.238, 5.837], [5.522, 8.638, 4.986]], "O": [[8.529, 0.685, 5.669], [5.983, 8.275, 2.968], [8.859, 6.095, 5.772], [6.462, 5.884, 2.286], [5.802, 2.483, 6.01], [6.663, 4.982, 7.059], [9.527, 2.113, 9.206], [1.228, 3.056, 9.252], [9.998, 4.435, 7.932], [7.335, 4.084, 4.6], [9.155, 3.928, 0.479], [9.609, 10.059, 2.582], [9.231, 9.222, 10.358], [4.091, 6.813, 9.208], [4.824, 4.958, 5.385], [3.9, 4.66, 3.048], [3.763, 3.44, 7.13], [4.558, 9.675, 9.261], [1.683, 8.768, 4.489], [0.327, 2.173, 7.092], [1.557, 8.019, 9.058], [7.681, 8.666, 4.872], [0.632, 3.098, 2.695], [8.702, 2.391, 3.148], [6.329, 10.046, 0.217], [6.832, 9.834, 8.447], [8.831, 5.197, 2.78], [3.802, 0.464, 0.863], [6.433, 6.631, 4.868], [10.064, 7.172, 7.843], [6.351, 6.318, 10.109], [10.056, 3.878, 4.784], [6.123, 1.479, 9.355], [4.139, 5.583, 0.733], [1.97, 3.501, 5.084], [8.275, 7.637, 1.591], [1.474, 6.412, 5.398], [1.947, 7.02, 2.7], [4.553, 8.354, 6.861], [0.495, 1.479, 0.594], [3.898, 7.293, 4.366], [10.007, 7.525, 3.764], [6.76, 10.718, 2.595], [0.403, 1.416, 4.499], [3.357, 1.406, 5.401], [0.75, 5.961, 10.695], [1.267, 10.634, 9.528], [8.838, 6.271, 9.897], [3.269, 1.121, 8.602], [4.087, 8.24, 1.347], [1.686, 10.651, 6.435], [4.979, 2.328, 3.209], [4.167, 10.011, 3.858], [0.671, 8.46, 0.763], [10.001, 9.206, 5.928], [6.172, 10.338, 5.825], [2.864, 3.051, 0.708], [6.532, 3.687, 0.84], [7.365, 7.613, 7.514], [7.487, 3.777, 8.909], [9.498, 10.56, 7.978], [1.323, 10.66, 2.712], [4.777, 4.16, 9.435], [8.742, 0.862, 0.645]], "Si": [[4.878, 5.629, 10.011], [2.29, 7.222, 4.289], [10.59, 3.053, 8.391], [6.39, 5.144, 5.468], [5.888, 10.625, 9.5], [8.754, 3.918, 3.783], [0.635, 3.093, 4.328]], "Y": [[2.675, 9.514, 8.085], [6.801, 1.311, 4.428], [2.495, 7.282, 0.157], [0.7, 3.954, 0.591]]}}, "structure_relaxed_by_dft": {"cubic_cell_side_angstrom": 10.741, "positions_angstrom": {"Hf": [[4.947, 9.966, 1.941], [7.849, 2.614, 10.446], [2.455, 1.325, 10.434], [7.842, 5.542, 0.813], [5.647, 7.966, 8.441], [5.711, 3.187, 7.875], [10.1, 0.212, 9.826], [4.674, 6.644, 2.548], [8.052, 9.641, 1.308], [2.386, 10.697, 4.423], [10.371, 0.384, 6.245], [4.04, 3.315, 4.778], [8.425, 5.717, 7.904], [2.446, 2.075, 7.086], [7.973, 7.091, 3.589], [4.584, 3.515, 1.591], [7.927, 9.609, 6.658], [0.471, 8.7, 2.665], [10.422, 7.51, 9.813], [10.312, 1.208, 2.347], [10.402, 7.198, 5.833], [5.512, 8.629, 4.984]], "O": [[8.529, 0.667, 5.632], [5.985, 8.263, 2.957], [8.805, 6.075, 5.757], [6.453, 5.878, 2.276], [5.795, 2.479, 6.002], [6.627, 4.977, 7.058], [9.532, 2.126, 9.206], [1.246, 3.056, 9.233], [9.992, 4.446, 7.918], [7.304, 4.081, 4.588], [9.15, 3.921, 0.486], [9.597, 10.04, 2.58], [9.216, 9.211, 10.333], [4.059, 6.786, 9.178], [4.802, 4.955, 5.378], [3.888, 4.656, 3.036], [3.76, 3.451, 7.113], [4.537, 9.633, 9.27], [1.689, 8.754, 4.491], [0.33, 2.173, 7.075], [1.539, 8.013, 9.029], [7.671, 8.651, 4.876], [0.621, 3.092, 2.685], [8.678, 2.386, 3.139], [6.32, 9.997, 0.223], [6.808, 9.813, 8.437], [8.821, 5.189, 2.78], [3.817, 0.472, 0.847], [6.401, 6.627, 4.846], [10.026, 7.155, 7.834], [6.335, 6.302, 10.047], [10.029, 3.87, 4.786], [6.127, 1.466, 9.364], [4.147, 5.58, 0.73], [1.967, 3.5, 5.066], [8.283, 7.615, 1.587], [1.465, 6.386, 5.4], [1.933, 6.999, 2.702], [4.549, 8.348, 6.85], [0.505, 1.456, 0.587], [3.89, 7.293, 4.361], [9.992, 7.522, 3.777], [6.759, 10.694, 2.596], [0.398, 1.414, 4.49], [3.362, 1.418, 5.38], [0.744, 5.964, 10.688], [1.274, 10.646, 9.46], [8.818, 6.254, 9.889], [3.315, 1.139, 8.585], [4.066, 8.234, 1.357], [1.698, 10.649, 6.419], [4.966, 2.32, 3.181], [4.173, 9.999, 3.859], [0.67, 8.467, 0.758], [9.997, 9.176, 5.953], [6.163, 10.327, 5.83], [2.849, 3.046, 0.717], [6.531, 3.686, 0.829], [7.351, 7.608, 7.501], [7.482, 3.766, 8.887], [9.456, 10.574, 7.968], [1.325, 10.644, 2.707], [4.758, 4.123, 9.434], [8.732, 0.861, 0.645]], "Si": [[4.857, 5.608, 9.977], [2.283, 7.197, 4.293], [10.587, 3.06, 8.37], [6.368, 5.145, 5.464], [5.866, 10.594, 9.501], [8.728, 3.91, 3.781], [0.626, 3.088, 4.32]], "Y": [[2.682, 9.487, 8.055], [6.793, 1.298, 4.419], [2.49, 7.284, 0.146], [0.706, 3.959, 0.596]]}}, "run_times": ["melt and quench on the learned potential PET-MAD-S 1.6 (with VASP's single points, to correct its pressure), 6 runs (97 to 102 atoms): 7,162 to 8,321 s each on 4 vCPUs (AMD EPYC).", "r²SCAN+rVV10 relaxation in VASP, 6 runs (97 to 102 atoms): 331 to 1,565 s each on 16 vCPUs (AMD EPYC, Intel Xeon).", "r²SCAN response to a field in VASP, 4 runs (97 to 102 atoms): 1,129 to 1,805 s each on 16 vCPUs (AMD EPYC, Intel Xeon).", "r²SCAN+rVV10 force constants in VASP, 4 runs (97 to 102 atoms): 681 to 1,827 s each on 16 vCPUs (AMD EPYC, Intel Xeon).", "r²SCAN+rVV10 elastic constants in VASP, 6 runs (97 to 102 atoms): 759 to 1,452 s each on 16 vCPUs (AMD EPYC, Intel Xeon).", "HSE06 levels in VASP, 4 runs (97 to 102 atoms): 171 to 609 s each on 16 vCPUs (AMD EPYC).", "r²SCAN optical spectrum in VASP, 4 runs (97 to 102 atoms): 573 to 972 s each on 16 vCPUs (AMD EPYC, Intel Xeon)."]}